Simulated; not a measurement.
{"formula": "LaGaO3", "space_group": "Pnma", "property": "point defect", "of": {"defect": "interstitial O"}, "method": {"name": "HSE06 supercell at one k-point, with the atoms held where r²SCAN left them after a search in PBEsol, and corrected for its size", "program": "VASP 6.6.1, with our DFT code for the band gap and the permittivities, and pydefect 0.10.1 for the correction", "known_error": "This sort of defect wasn't checked systematically, but donors' levels deeper than 0.1 eV were 0.3 eV from measured ones on average, and anion vacancies' 0.5 eV."}, "notes": ["Charges from +2 to −2 were calculated, in a supercell of 80 atoms whose images lie 11.0 Å apart. There, at one mean-value k-point, away from Γ, VASP relaxed 16 defect structures with PBEsol, and then, with r²SCAN, the best at each charge that the defect held. A relaxation stops, often at its first step in the second functional, once it is predicted to gain under 4 meV more in the first or 8 meV in the second, and that gain is counted. One that runs out of steps may have up to 50 meV left. The size correction (after Kumagai and Oba) uses a static permittivity of 25 to 31 by axis.", "VASP then ran HSE06 on six of the defect's structures and on the perfect cell, with the atoms held. Those are the states that were stable in r²SCAN or might become so, and the hybrid hasn't tested any other charge. The valence-band top is the perfect cell's highest level, moved by r²SCAN's step from its k-point to the true top, and the gap of 5.4 eV is HSE06's by our DFT code.", "Each charge's spin was chosen in PBEsol, at a k-point that splits degenerate levels, so a higher one may be the true one. Only its likeliest places were calculated, so a lower one may have been missed. Only the nearest neighbours are listed, so longer bonds may be left out.", "The remaining notes are on the crystal's structure and ground state.", "The gap in r²SCAN is typically 20 to 30% too narrow, by our tests."], "caution": "Some of these results are doubtful; see the notes after them.", "structure": {"cell": {"a": 5.501, "b": 7.782, "c": 5.523}, "sites": [["La", "4c", 0.0203, 0.25, 0.4947], ["Ga", "4a", 0, 0, 0], ["O", "4c", -0.0086, 0.25, 0.9307], ["O", "8d", 0.2262, 0.5371, 0.7267]], "relaxed_in": "r²SCAN", "starting_structure": "a measured one from the Crystallography Open Database"}, "values": {"host_band_gap_eV": 5.42, "stable_charges": [0, -2], "further_charges_may_be_stable": true, "transition_levels": [{"charges": "0/-2", "above_valence_band_eV": 3.13, "below_conduction_band_eV": 2.29}]}, "ground_state": {"method": "r²SCAN", "program": "our DFT code", "energy_above_hull_meV_per_atom": 0, "magnetic_order": "none"}, "notes_on_the_results": {"notes": ["The study in r²SCAN has these doubts. At a charge of +2, but for the move of the valence-band top to HSE06's, holes are bound hardly more deeply than in the perfect crystal, if at all, and may lie on the host. So that charge isn't counted. Whether a charge more positive than 0 is stable isn't known, since that turns on an energy that this method can't give. The hybrid ran only on its structures, so a level beside a charge of +2 isn't settled here either.", "A charge of +1 isn't counted, since its last carriers may belong to the host, and stay near the defect only in so small a cell. But it may be a real state of the defect.", "As the Fermi level rises through the gap, the defect's charge seems to go from +1 to 0, then −2. (+1/0) isn't settled, and came out 0.47 eV above the valence-band top and 4.95 eV below the conduction-band bottom. (0/−2) lies 3.13 eV above the valence-band top and 2.29 eV below the conduction-band bottom. It takes more than one electron at once (negative U), and there the charge −1 lies 0.40 eV higher.", "Counting from the valence-band top, the study from r²SCAN's energies, in the same gap, has (+2/0) at 0.51 eV; (0/−2) at 3.03 eV. Not all of that study's levels are settled.", "At a charge of −2, it has 1 Ga at 1.95 Å, 2 La at 2.18 to 2.22 Å and 1 O at 2.27 Å, and 2 O atoms have moved 0.7 to 0.8 Å away from it. At a charge of 0, it has 1 O at 1.45 Å, and one O atom has moved 0.8 Å away from it. At a charge of +1, with one unpaired electron and 82% of the atoms' spin on three O, it has 1 O at 1.44 Å, and one O atom has moved 0.8 Å away from it.", "At a charge of +2, HSE06 leaves a force of 1.4 eV/Å, net of any in the perfect cell, on an atom of a localised state that misses being stable by 0.40 eV, so that state might gain up to some tenths of an eV by relaxing.", "HSE06 often makes so wide a gap too narrow, by a few tenths of an eV or, in the widest, by over 2 eV, so levels may lie further from one edge or both than is given, and one just inside the true gap may be missed."]}, "run_times": {"this_property": ["Our DFT code, r²SCAN single point (20 atoms, 36 k-points): 8 s on 4 vCPUs (AMD EPYC).", "Our DFT code, HSE06 single point with band energies (20 atoms, 24 k-points, bands at 4 k-points): 86 s on 16 vCPUs (AMD EPYC).", "Our DFT code, r²SCAN single point with band energies (20 atoms, 72 k-points, bands at 4 k-points): 15 s on 4 vCPUs (AMD EPYC).", "Our DFT code, r²SCAN DFPT Γ-point phonons, permittivity and Born charges with their ground state (20 atoms, 36 k-points, further k-points of its own for the field's response): 46 s on 16 vCPUs (AMD EPYC).", "pydefect, finite-size charge corrections, 28 runs: 2 to 4 s each on 4 vCPUs, summing to 65 s.", "Its runs, timed or not, include those on the perfect crystal, and the semilocal search for the defect's structures."]}}